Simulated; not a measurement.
{"formula": "K10Se4S", "space_group": "I4/m", "property": "band gap", "method": {"name": "HSE06, without phonons or spin–orbit coupling, but for the values that name the coupling", "program": "dft", "known_error": "In our tests on 150 semiconductors to which it gave 1 to 4 eV, HSE06 missed the measured gap by 0.3 eV on average, and was up to about 1 eV too narrow in ionic ones."}, "notes": ["In our tests on 16 gaps under 4 eV, HSE06 with the coupling was 0.2 eV narrower than measured on average, and it can be 1 eV narrower in an ionic crystal.", "Coordinates of k are in the reciprocal axes of the conventional cell."], "values": {"band_gap_eV": 3.1, "gap_type": "indirect, but nearly direct", "valence_top_at": "zone-boundary point k = (0.5, 0.5, 0)", "conduction_bottom_at": "Γ", "least_direct_gap_eV": 3.12, "least_direct_gap_at": "Γ", "band_gap_with_spin_orbit_eV": 3.02}, "structure": {"cell": {"a": 11.974, "c": 7.575}, "sites": [["K", "4d", 0, 0.5, 0.25], ["K", "16i", 0.0985, 0.1965, 0.2453], ["Se", "8h", 0.2012, 0.3997, 0], ["S", "2a", 0, 0, 0]], "relaxed_in": "r²SCAN+rVV10", "starting_structure": "a calculated one from the Alexandria database"}, "ground_state": {"method": "r²SCAN+rVV10", "program": "dft", "energy_above_hull_meV_per_atom": 1, "band_gap_eV": 2.52, "magnetic_order": "none"}, "notes_on_the_results": {"notes": ["The gap with spin–orbit coupling is HSE06's, less the 0.08 eV that the coupling takes from the gap in r²SCAN on this structure."]}, "run_times": {"this_property": ["HSE06 single point with band energies (15 atoms, 3×3×3 k-mesh, bands at 4 k-points): 35 s on 16 vCPUs (Intel Xeon).", "r²SCAN single point, 2 runs (15 atoms): 13 s (3×3×3 k-mesh) and 31 s (96 k-points) on 4 vCPUs (Intel Xeon).", "r²SCAN single point with band energies (15 atoms, 3×3×3 k-mesh, bands at 26 k-points): 17 s on 16 vCPUs (Intel Xeon).", "r²SCAN single point with band energies (15 atoms, 3×3×3 k-mesh, bands at 12 k-points): 19 s on 4 vCPUs (Intel Xeon).", "r²SCAN+SOC single point with band energies (15 atoms, 3×3×3 k-mesh, with a search for the band edges over many further k-points): 18 s on 16 vCPUs (Intel Xeon).", "Together these used 23 vCPU-minutes.", "Of these, the runs added for a study of the band edges with spin–orbit coupling (methods run: r²SCAN, r²SCAN+SOC) used 14 vCPU-minutes.", "A calculation may also rest on runs that weren't added for it."]}}